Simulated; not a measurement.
{"formula": "Ba4Ge2Bi5", "space_group": "P2/m", "property": "Bader charges", "method": {"name": "r²SCAN+rVV10, with Bader's analysis of the density", "program": "our DFT code", "known_error": "In our tests on over 100 crystals, our DFT code's and VASP's mean charges of an element differed by 0.01 e in the median, and by about 0.3 e at most, in perchlorates, where our DFT code's match a calculation with all the electrons."}, "notes": ["Sites are numbered by element in the order of the structure's list, and are given only where an element's atoms differ by 0.05 e or more.", "A Bader charge is not an oxidation state: in a salt it's usually smaller, and in an alloy it also counts how the atoms share the space.", "Our own script averages the atoms' charges, and gives any maximum of the density on a bond between two like atoms of a non-metal or metalloid to those atoms.", "Electrons between the atoms, as in an electride, count as an atom's unless the density has a maximum there.", "The values leave out spin–orbit coupling."], "structure": {"cell": {"a": 8.042, "b": 5.051, "c": 9.662, "beta": 95.95}, "sites": [["Ba", "2m", 0.2597, 0, 0.5971], ["Ba", "2m", 0.2813, 0, 0.134], ["Ge", "2n", 0.4282, 0.5, 0.3785], ["Bi", "1b", 0, 0.5, 0], ["Bi", "2n", 0.0706, 0.5, 0.3431], ["Bi", "2n", 0.3642, 0.5, 0.8699]], "relaxed_in": "r²SCAN+rVV10", "starting_structure": "a calculated one from the Alexandria database"}, "values": {"mean_charges_e": {"Ba": 1.24, "Ge": -0.76, "Bi": -0.69}, "charges_of_unlike_sites_e": {"Bi1": -0.65, "Bi2": -0.71, "Bi3": -0.68}, "mean_basin_volumes_Å3": {"Ba": 29.7, "Ge": 30.5, "Bi": 42.1}}, "ground_state": {"method": "r²SCAN+rVV10", "program": "our DFT code", "energy_above_hull_meV_per_atom": 56, "magnetic_order": "none"}, "run_times": {"this_property": ["Our DFT code, r²SCAN+rVV10 single point with Bader charges (11 atoms, 240 k-points): 25 s on 16 vCPUs (AMD EPYC)."]}}